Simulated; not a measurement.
{"formula": "Cs3B6H12Se4Br", "space_group": "P6_3mc", "property": "surface energy and band edges", "of": {"face": "(0 0 0 1)", "terminations": ["Se, with 6 H at 0.42 Å beneath it as cut", "3 H, with Br at 0.45 Å beneath it as cut"]}, "method": {"name": "r²SCAN on a slab", "program": "dft"}, "notes": ["The cut isn't flat, but goes round some atoms.", "The cut breaks 12.1 Cs–H (3.17 to 3.35 Å), 3.0 Cs–Br (3.63 Å) and 3.0 Cs–Se (3.81 Å) bonds per nm², for the two new faces together.", "The slab's two sides differ, so its energy and stress are their means, and any pair of numbers is in the order of the terminations.", "The slab is bare and stoichiometric. A learned potential (PET-OMat) chose its cut.", "The remaining notes are on the crystal's structure and ground state.", "The gap in r²SCAN is typically 20 to 30% too narrow, by our tests."], "caution": "Some of these results are doubtful; see the notes after them.", "structure": {"cell": {"a": 10.721, "c": 8.887}, "sites": [["Cs", "6c", 0.1558, 0.8442, 0], ["B", "6c", 0.2308, 0.7692, 0.3657], ["B", "6c", 0.4363, 0.5637, 0.6689], ["H", "6c", 0.4338, 0.5662, 0.8046], ["H", "6c", 0.4963, 0.5037, 0.6174], ["H", "12d", 0.1076, 0.4044, 0.3236], ["Se", "2b", "1/3", "2/3", 0.2765], ["Se", "6c", 0.2258, 0.7742, 0.5969], ["Br", "2a", 0, 0, 0.254]], "relaxed_in": "r²SCAN", "starting_structure": "a calculated one from the Materials Project", "slab": {"atoms": 156, "thickness_A": 26.7, "surface_cell": {"a": 10.72, "b": 10.72, "gamma": 120.0}}}, "values": {"mean_surface_energy_J_per_m2": null, "ionisation_energy_eV": null, "electron_affinity_eV": null}, "ground_state": {"method": "r²SCAN", "program": "dft", "energy_above_hull_meV_per_atom": 0, "magnetic_order": "none"}, "notes_on_the_results": {"notes": ["As cut, the slab has an electric field inside, from a polar cut or from charge that passes between its sides, and it wasn't relaxed. Another termination of this face needn't have one. Such a field tilts a slab's levels, and makes its energy depend on its thickness. So its figures are unreliable, and none is given as a value."], "on_the_method": {"known_error": "None applies, since it gives no value."}}, "run_times": {"this_property": ["The learned potential PET-OMat, first guess at the structure, which DFT may not use (52 atoms): 9 s on 4 vCPUs (Intel Xeon).", "The learned potential PET-OMat, screening and relaxations of candidate slabs, 5 runs: from 3.1 min (at most 128 atoms, 1 face) to 12 min (at most 200 atoms, 4 faces) on 16 vCPUs (AMD EPYC), summing to 29 min.", "r²SCAN relaxation in a fixed cell, 8 runs (cell with vacuum): from 36 s (104 atoms, 4 k-points, 6 steps) to 88 s (156 atoms, 4 k-points, 6 steps) on 16 vCPUs (AMD EPYC), summing to 7.6 min.", "r²SCAN single point, 20 runs: from 25 s (104 atoms, 2 k-points, cell with vacuum) to 3.8 min (156 atoms, 36 k-points, cell with vacuum) on 16 vCPUs (AMD EPYC), summing to 23 min.", "r²SCAN single point, 3 runs (52 atoms): from 24 s (12 k-points) to 43 s (18 k-points) on 4 vCPUs (AMD EPYC), summing to 1.7 min.", "r²SCAN single point with band energies, 4 runs (156 atoms, 6 k-points, cell with vacuum): from 2.7 min to 3.6 min (both of those: bands at 10 k-points) on 16 vCPUs (AMD EPYC), summing to 12 min.", "r²SCAN single point with band energies (52 atoms, 12 k-points, bands at 1 k-point): 21 s on 4 vCPUs (AMD EPYC).", "HSE06 single point with band energies (52 atoms, 12 k-points, bands at 2 k-points): 78 s on 32 vCPUs (AMD EPYC).", "HSE06 single point, 4 runs (104 atoms, cell with vacuum): from 2.1 min (2 k-points) to 3.5 min (4 k-points) on 16 vCPUs (AMD EPYC), summing to 10 min.", "Together these used 23 vCPU-hours.", "These runs were for 7 cuts of its faces together."]}}